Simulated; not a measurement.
{"formula": "Cu4Au3Zn2", "space_group": "P-1", "property": "Bader charges", "method": {"name": "r²SCAN, with Bader's analysis of the density", "program": "our DFT code", "known_error": "In our tests on over 100 crystals, our DFT code's and VASP's mean charges of an element differed by 0.01 e in the median, and by about 0.3 e at most, in perchlorates, where our DFT code's match a calculation with all the electrons."}, "notes": ["Sites are numbered by element in the order of the structure's list, and are given only where an element's atoms differ by 0.05 e or more.", "A Bader charge is not an oxidation state: in a salt it's usually smaller, and in an alloy it also counts how the atoms share the space.", "Our own script averages the atoms' charges, and gives any maximum of the density on a bond between two like atoms of a non-metal or metalloid to those atoms.", "Electrons between the atoms, as in an electride, count as an atom's unless the density has a maximum there.", "The values leave out spin–orbit coupling."], "structure": {"cell": {"a": 4.612, "b": 4.695, "c": 7.132, "alpha": 71.22, "beta": 73.76, "gamma": 60.97}, "sites": [["Cu", "2i", 0.1136, 0.7809, 0.6663], ["Cu", "2i", 0.3227, 0.3476, 1.0006], ["Au", "1a", 0, 0, 0], ["Au", "2i", 0.4566, 0.1284, 0.668], ["Zn", "2i", 0.2246, 0.5396, 0.3253]], "relaxed_in": "r²SCAN", "starting_structure": "a calculated one from the Alexandria database"}, "values": {"mean_charges_e": {"Cu": 0.18, "Au": -0.57, "Zn": 0.48}, "charges_of_unlike_sites_e": {"Au1": -0.52, "Au2": -0.59}, "mean_basin_volumes_Å3": {"Cu": 11.8, "Au": 18.7, "Zn": 11.6}}, "ground_state": {"method": "r²SCAN", "program": "our DFT code", "energy_above_hull_meV_per_atom": 17, "magnetic_order": "none"}, "run_times": {"this_property": ["Our DFT code, r²SCAN single point with Bader charges (9 atoms, 792 k-points): 32 s on 16 vCPUs (AMD EPYC)."]}}